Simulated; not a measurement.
{"formula": "C12H24N2O2", "space_group": "P2_1/c", "property": "refractive index and optical absorption", "method": {"name": "r²SCAN+rVV10 by independent particles, moved to HSE06's gap, without excitons, local fields, phonons or spin–orbit coupling", "program": "dft", "known_error": "In our tests on three crystals of molecules or rare-gas atoms the refractive index was 6 to 9% too high, partly because their relaxed cells are denser than the measured ones."}, "notes": ["The onsets rest on HSE06's gap, which is too narrow in such crystals, and leave out excitons, which lower a real edge and so take back much of that error, or reverse it. In our two tests, that gap lay 0.3 and 0.4 eV above the measured edge of absorption.", "Coordinates of k are in the reciprocal axes of the conventional cell.", "The remaining notes are on the crystal's structure and ground state.", "In a crystal of molecules, the gap in r²SCAN+rVV10 was typically 35 to 45% narrower than by G₀W₀ in our tests."], "values": {"refractive_index_at_long_wavelengths": 1.61, "electronic_permittivity": 2.59, "refractive_index_at_589_nm": 1.62, "refractive_index_at_589_nm_by_polarisation": {"at 20° from a": 1.61, "at 30° from c": 1.62, "along b": 1.64}, "birefringence_at_long_wavelengths": 0.021, "birefringence_at_589_nm": 0.023, "abbe_number": 69, "onset_of_direct_absorption_at_1_per_μm_eV": 6.75, "onset_above_band_gap_eV": 0.45, "onset_of_direct_absorption_at_10_per_μm_eV": 7.72, "direct_absorption_at_589_nm_per_μm": 0, "efficiency_of_an_ideal_solar_cell_0.5_μm_thick_by_direct_absorption_percent": 0.0}, "structure": {"cell": {"a": 10.945, "b": 7.54, "c": 7.219, "beta": 100.16}, "sites": [["C", "4e", 0.0568, 0.0404, 0.4697], ["C", "4e", 0.1932, 0.0171, 0.2373], ["C", "4e", 0.2277, 0.597, 0.5798], ["C", "4e", 0.3157, 0.029, 0.374], ["C", "4e", 0.3538, 0.5227, 0.5523], ["C", "4e", 0.4119, 0.0591, 0.2444], ["H", "4e", 0.0151, 0.5565, 0.7068], ["H", "4e", 0.0381, 0.1803, 0.4313], ["H", "4e", 0.1179, 0.7214, 0.3745], ["H", "4e", 0.1342, 0.0369, 0.5885], ["H", "4e", 0.1678, 0.1505, 0.1794], ["H", "4e", 0.2392, 0.7334, 0.6349], ["H", "4e", 0.3175, 0.1328, 0.4798], ["H", "4e", 0.3327, 0.5975, 0.9485], ["H", "4e", 0.3372, 0.0773, 0.9409], ["H", "4e", 0.4123, 0.6248, 0.5056], ["H", "4e", 0.4286, 0.2011, 0.2298], ["H", "4e", 0.5014, 0.4998, 0.8028], ["O", "4e", 0.1361, 0.595, 0.416], ["N", "4e", 0.0904, 0.561, 0.8132]], "relaxed_in": "r²SCAN+rVV10", "starting_structure": "a measured one from the Crystallography Open Database"}, "ground_state": {"method": "r²SCAN+rVV10", "program": "dft", "energy_above_hull_meV_per_atom": 113, "magnetic_order": "none"}, "notes_on_the_results": {"notes": ["Every transition is moved up by 1.12 eV, which makes the least direct gap 6.38 eV, as in HSE06. The band gap in HSE06 is 6.29 eV, and without phonons nothing is absorbed between the two.", "The transition across r²SCAN+rVV10's least direct gap, at a point near k = (0.5, 0.09, 0), is weak: its Kane energy 2|p|²/m is 0.05 eV, as a mean over polarisations. No transition at that point up to 3.0 eV higher has a mean Kane energy of 1 eV.", "Direct absorption that is under 1 per μm, but can still matter in a thick piece, begins at the least direct gap of 6.38 eV.", "Some polarisation reaches 1 per μm at 6.67 eV, and at 7.00 eV all of them do, a spread of 0.33 eV. The first polarisation lies along b and the last at 9° from c, 90° apart.", "Up to 13 eV, the mean ε₂, smoothed by 0.1 eV, has a peak of 0.74 at 7.9 eV.", "The remaining notes are on the crystal's structure and ground state.", "Its volume ends 6% smaller than in the measured structure from which it began. The calculation leaves out thermal and zero-point expansion."]}, "run_times": {"this_property": ["HSE06 single point with band energies (80 atoms, 12 k-points, bands at 8 k-points): 29 s on 16 vCPUs (AMD EPYC).", "r²SCAN+rVV10 single point with independent-particle optics (80 atoms, 36 k-points, 18-point k-mesh for the optics, 257 bands, k·p interpolation between the k-points): 41 s on 16 vCPUs (AMD EPYC).", "r²SCAN+rVV10 single point with independent-particle optics (80 atoms, 36 k-points, 1 k-point for the optics, 117 empty bands): 25 s on 16 vCPUs (AMD EPYC).", "Together these used 25 vCPU-minutes."]}}